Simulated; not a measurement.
{"material": "amorphous Nb₆₃Ti₃₇ oxide", "family": "optical oxide films and glasses", "design": {"base": "Ti", "second": "Nb", "second_percent": 63, "third": null, "third_percent": 0, "fourth": null, "fourth_percent": 0}, "nominal_atomic_percent": {"Nb": 19.0, "O": 69.83, "Ti": 11.16}, "method": "One cell of this glass, which learned potentials quenched from the melt and DFT then relaxed. One cell's values scatter about the glass's. Springs kept the hot anions from pairing. So fast a quench leaves more disorder than a real glass has, and the composition may really crystallise or unmix. VASP then calculated the cells in r²SCAN+rVV10 at one k-point, without spin. A learned potential proposes how the ions follow a strain or a field, and directions in which it slides are pinned. That can leave one cell's modulus a fifth too high. The moduli are Voigt's averages, an upper bound. Neighbours are counted within 1.32 times the cation's usual distance to its three nearest anions, and their means are over the cations. The mean bond length averages each kind of bond's median. The formation energy is from the elements' crystals and molecules, with no correction. The electrons' responses are plain r²SCAN's. The spectrum is of independent electrons on a finer mesh, with the empty bands raised by HSE06's shift. Tauc's line is fitted where α is 30,000 to 200,000 per cm, and no gap is given where it ends well below the cells' lowest transitions. The index is at 633 nm, from ε∞ in a finite field, with that spectrum's dispersion.", "check_against_measurements": {"summary": "Against measurements on dense films and bulk glasses of oxides and oxynitrides, this method's mean error, and its root-mean-square error in a change, were: density 1% low and 5% (45 cases); Young's modulus 18% low and 21% (29 cases); index 1% high and 3% (34 cases); dielectric constant κ 3% low and 37% (76 cases); Tauc gap 13% low and 23% (31 cases, and 1 with no value). Over amorphous materials of all sorts, they were 1% high and 2% for 50 bond lengths, and 1% high and 13% for 53 coordination numbers. No formation energy or thermal conductivity was compared.", "properties": {"density": {"bar": "met", "least_change_taken_as_resolved": "12%"}, "Young's modulus": {"bar": "missed, with an error in a change of 21% (23% among films), against a bar of 11% and 64% for predicting no change", "least_change_taken_as_resolved": "26%"}, "refractive index": {"bar": "missed, with an error in a change of 4.1% among films, against a bar of 3.5% and 19% for predicting no change", "least_change_taken_as_resolved": "7%"}, "dielectric constant κ": {"bar": "missed, with an error in a change of 37% (45% among films), against a bar of 15% and 90% for predicting no change", "least_change_taken_as_resolved": "57%"}, "Tauc gap": {"bar": "missed, with an error in a change of 23%, against a bar of 9% and 39% for predicting no change", "least_change_taken_as_resolved": "26%"}, "mean bond length": {"bar": "missed, with an error in a change of 2.7% among films, against a bar of 2% and 22% for predicting no change", "least_change_taken_as_resolved": "4%"}, "mean coordination number": {"bar": "missed, with an error in a change of 13% (15% among films), against a bar of 10% and 69% for predicting no change", "least_change_taken_as_resolved": "17%"}}}, "atoms_in_the_cell": {"Nb": 18, "O": 67, "Ti": 11}, "density_g_per_cm3": 4.492, "youngs_modulus_gpa": 81.175, "mean_coordination": 5.69, "mean_bond_length_angstrom": 1.957, "formation_energy_ev_per_atom": -2.999, "bulk_modulus_gpa": 64.4, "shear_modulus_gpa": 31.465, "failures": [], "structure_from_the_learned_potential": {"cubic_cell_side_angstrom": 10.648, "positions_angstrom": {"Nb": [[7.172, 9.975, 7.75], [10.022, 0.149, 8.899], [9.31, 4.021, 8.617], [3.231, 0.132, 1.398], [7.452, 8.615, 0.171], [2.026, 10.561, 6.214], [10.188, 7.201, 9.176], [5.466, 4.016, 4.338], [0.937, 2.173, 0.6], [1.897, 5.115, 3.877], [8.736, 3.793, 1.5], [2.435, 7.404, 1.982], [6.07, 1.076, 1.965], [5.71, 5.038, 0.406], [9.326, 7.501, 2.473], [9.889, 8.146, 5.588], [3.935, 0.77, 9.075], [3.277, 8.252, 9.078]], "O": [[0.903, 9.138, 5.479], [10.606, 3.037, 2.007], [7.291, 7.623, 2.187], [8.56, 0.719, 7.654], [10.101, 0.765, 3.291], [9.425, 2.254, 5.639], [1.734, 5.429, 2.02], [2.704, 6.983, 3.733], [3.743, 10.447, 5.303], [2.085, 1.513, 2.011], [8.522, 9.125, 6.369], [8.939, 9.332, 1.419], [2.257, 9.308, 1.98], [5.726, 0.083, 8.675], [5.674, 5.945, 4.589], [5.594, 2.586, 3.057], [10.192, 4.468, 7.038], [1.289, 1.426, 5.502], [9.16, 9.02, 3.834], [7.031, 3.668, 0.62], [6.882, 0.05, 3.58], [4.397, 7.397, 1.798], [4.747, 7.401, 8.544], [7.893, 1.267, 1.585], [3.173, 9.8, 7.906], [10.414, 0.866, 10.592], [7.148, 8.244, 8.799], [9.55, 6.748, 4.263], [3.495, 4.249, 3.976], [1.797, 7.408, 8.102], [0.491, 5.641, 9.567], [5.791, 9.062, 6.526], [4.792, 1.224, 0.557], [0.415, 7.613, 1.99], [7.821, 3.17, 7.943], [5.889, 5.156, 2.413], [0.686, 10.572, 7.627], [6.659, 6.439, 6.813], [9.954, 7.246, 7.275], [3.786, 9.593, 10.388], [6.352, 9.824, 0.91], [1.206, 6.119, 5.458], [8.513, 3.202, 3.284], [0.655, 3.75, 4.44], [1.732, 3.467, 10.265], [2.386, 0.948, 10.269], [2.551, 7.084, 10.592], [3.691, 6.567, 6.271], [6.573, 0.699, 6.131], [2.046, 3.933, 6.729], [5.437, 8.347, 4.281], [8.495, 5.752, 8.865], [4.704, 3.554, 6.116], [9.035, 5.515, 1.885], [4.509, 0.04, 2.797], [4.549, 2.535, 8.99], [6.99, 3.402, 5.261], [3.913, 4.717, 0.485], [6.396, 6.788, 10.64], [3.138, 5.012, 8.546], [0.043, 8.994, 9.435], [9.654, 3.41, 10.435], [8.288, 10.045, 9.577], [9.08, 7.36, 0.077], [2.999, 1.523, 7.468], [5.838, 4.857, 9.133], [10.559, 2.293, 8.214]], "Ti": [[2.164, 5.971, 6.959], [3.691, 3.316, 7.539], [5.494, 10.13, 4.924], [10.071, 2.479, 3.849], [5.326, 7.274, 5.957], [5.738, 7.011, 2.914], [0.493, 2.91, 6.576], [2.367, 5.179, 10.154], [7.731, 2.159, 6.378], [8.644, 10.51, 2.791], [6.653, 6.376, 8.601]]}}, "structure_relaxed_by_dft": {"cubic_cell_side_angstrom": 10.653, "positions_angstrom": {"Nb": [[7.175, 9.971, 7.728], [10.028, 0.16, 8.894], [9.359, 4.048, 8.635], [3.235, 0.133, 1.406], [7.468, 8.582, 0.166], [2.037, 10.562, 6.215], [10.233, 7.218, 9.166], [5.483, 4.029, 4.315], [0.92, 2.158, 0.597], [1.917, 5.091, 3.897], [8.715, 3.771, 1.506], [2.447, 7.396, 2.002], [6.095, 1.104, 1.931], [5.708, 4.995, 0.376], [9.33, 7.48, 2.484], [9.883, 8.154, 5.577], [3.945, 0.783, 9.081], [3.224, 8.272, 9.117]], "O": [[0.895, 9.128, 5.491], [10.6, 3.034, 2.016], [7.303, 7.615, 2.177], [8.54, 0.756, 7.682], [10.111, 0.757, 3.302], [9.432, 2.261, 5.647], [1.717, 5.417, 2.054], [2.804, 6.924, 3.737], [3.745, 10.47, 5.291], [2.062, 1.504, 2.017], [8.507, 9.143, 6.406], [8.968, 9.315, 1.428], [2.29, 9.303, 2.026], [5.714, 0.091, 8.666], [5.651, 5.962, 4.571], [5.629, 2.593, 3.048], [10.25, 4.502, 7.042], [1.291, 1.419, 5.512], [9.153, 9.019, 3.859], [6.998, 3.597, 0.627], [6.904, 0.056, 3.55], [4.407, 7.405, 1.746], [4.69, 7.381, 8.699], [7.935, 1.284, 1.583], [3.16, 9.792, 7.904], [10.389, 0.855, 10.602], [7.082, 8.253, 8.812], [9.518, 6.735, 4.291], [3.513, 4.204, 3.977], [1.743, 7.361, 8.148], [0.444, 5.583, 9.549], [5.775, 9.079, 6.508], [4.792, 1.214, 0.536], [0.431, 7.61, 2.073], [7.864, 3.217, 7.948], [5.903, 5.159, 2.4], [0.688, 10.615, 7.623], [6.621, 6.485, 6.829], [9.937, 7.28, 7.284], [3.756, 9.603, 10.422], [6.409, 9.844, 0.885], [1.218, 6.134, 5.443], [8.521, 3.215, 3.304], [0.658, 3.734, 4.466], [1.723, 3.469, 10.291], [2.365, 0.951, 10.272], [2.456, 7.081, 10.632], [3.683, 6.638, 6.33], [6.579, 0.721, 6.111], [2.081, 3.947, 6.666], [5.447, 8.376, 4.244], [8.499, 5.77, 8.864], [4.727, 3.57, 6.12], [9.018, 5.511, 1.862], [4.547, 0.071, 2.78], [4.515, 2.566, 9.026], [6.998, 3.434, 5.268], [3.894, 4.748, 0.48], [6.446, 6.736, 0.005], [3.109, 4.995, 8.541], [0.102, 9.01, 9.429], [9.648, 3.392, 10.449], [8.335, 9.98, 9.529], [9.12, 7.377, 0.073], [3.029, 1.52, 7.452], [5.834, 4.844, 9.121], [10.585, 2.328, 8.22]], "Ti": [[2.147, 5.974, 6.968], [3.697, 3.313, 7.521], [5.506, 10.158, 4.903], [10.085, 2.478, 3.846], [5.317, 7.299, 5.912], [5.732, 7.012, 2.883], [0.504, 2.94, 6.565], [2.347, 5.179, 10.149], [7.744, 2.183, 6.388], [8.653, 10.506, 2.782], [6.67, 6.375, 8.618]]}}, "run_times": ["melt and quench on the learned potential PET-MAD-S 1.6, 6 runs (96 to 103 atoms): 3,905 to 5,103 s each on 4 vCPUs (Intel Xeon).", "r²SCAN+rVV10 relaxation in VASP, 6 runs (96 to 103 atoms): 525 to 2,085 s each on 16 vCPUs (AMD EPYC, Intel Xeon).", "r²SCAN response to a field in VASP, 4 runs (96 to 103 atoms): 1,938 to 4,018 s each on 16 vCPUs (AMD EPYC, Intel Xeon).", "r²SCAN+rVV10 force constants in VASP, 4 runs (96 to 103 atoms): 627 to 837 s each on 16 vCPUs (AMD EPYC, Intel Xeon).", "r²SCAN+rVV10 elastic constants in VASP, 5 runs (96 to 103 atoms): 977 to 2,019 s each on 16 vCPUs (AMD EPYC, Intel Xeon).", "HSE06 levels in VASP, 4 runs (96 to 103 atoms): 210 to 528 s each on 16 vCPUs (AMD EPYC, Intel Xeon).", "r²SCAN optical spectrum in VASP, 4 runs (96 to 103 atoms): 498 to 1,816 s each on 16 vCPUs (AMD EPYC).", "r²SCAN response to a field in VASP (again, by damped steps, as the Born charges had missed their sum rule) (103 atoms): 5,312 s on 16 vCPUs (AMD EPYC).", "r²SCAN response to a field in VASP (again, by damped steps, as the Born charges had missed their sum rule), with no result: 7,841 s on 16 vCPUs (AMD EPYC).", "r²SCAN+rVV10 elastic constants in VASP, with no result: 1,165 s on 16 vCPUs (AMD EPYC)."]}